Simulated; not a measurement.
{"formula": "RhPdAgIn", "space_group": "F-43m", "property": "optical response and colour of a metal", "method": {"name": "r²SCAN", "program": "dft", "known_error": "In our tests on 21 metals, its reflectance near 633 nm missed the measured one by 4 percentage points in the median, but by 19 to 28 in copper, TiN and AuAl₂, and in an earlier test by 38 in VN."}, "notes": ["The spectrum is that of independent particles, without local fields or spin–orbit coupling. The free electrons' damping isn't calculated, but taken as 0.1 eV. The transitions between bands are smeared by 0.1 eV, and their lifetimes, which would smooth peaks and dips, are left out.", "A reflectance is a flat surface's at normal incidence, and the colour is that of its mirror reflection in daylight. They and ε are means over polarisations. The film is free-standing and has that mean ε, and the sunlight is AM1.5G. The sphere is far smaller than the wavelength, and a value for a range is a mean over photon energy.", "r²SCAN puts the filled d bands of Ag too high, so any transitions from them begin too low, in a true metal by some tenths of an eV.", "The lowest plasmon is taken as the first energy at which ε₁ rises through zero with an ε₂ under 2, or under 5 if that zero is sharp."], "values": {"unscreened_plasma_energy_of_free_electrons_eV": 5.23, "lowest_plasmon_eV": null, "interband_onset_eV": null, "reflectance_percent": {"450 nm": 52, "550 nm": 54, "633 nm": 56, "650 nm": 56}, "permittivity_at_633_nm": {"ε1": -3.5, "ε2": 17}, "interband_ε2": {"0.5 eV": 18, "0.75 eV": 30, "1 eV": 30, "1.25 eV": 26, "1.5 eV": 20, "2 eV": 17, "3 eV": 9.9, "5 eV": 5.3}, "plasmonic_quality_−ε1/ε2_at_633_nm": 0.2, "colour_CIELAB": {"L*": 78, "a*": 0, "b*": 2, "C*": 2}, "sunlight_absorbed_by_an_opaque_piece_percent": 41, "daylight_through_a_10_nm_film_percent": 27, "absorption_of_a_small_sphere_in_water_um2_per_um3": {"400 to 700 nm": 20, "700 to 1350 nm": 5.9}, "mean_interband_ε2_from_800_to_2500_nm": 26}, "structure": {"cell": {"a": 6.378}, "sites": [["Rh", "4a", 0, 0, 0], ["Pd", "4b", 0.5, 0.5, 0.5], ["Ag", "4c", 0.25, 0.25, 0.25], ["In", "4d", 0.75, 0.75, 0.75]], "relaxed_in": "r²SCAN", "starting_structure": "a calculated one from the Alexandria database"}, "ground_state": {"method": "r²SCAN", "program": "dft", "energy_above_hull_meV_per_atom": 43, "magnetic_order": "none"}, "notes_on_the_results": {"notes": ["The mean ε₁ first rises through zero at 4.09 eV, but with an ε₂ of 7.3 that is too damped to count as a plasmon. The mean ε has no plasmon up to 24 eV.", "Up to 8 eV, the mean ε₂ of the transitions between bands has local peaks of 32 at 0.9 eV and 6.3 at 6.9 eV. It is already over 1 at 0.3 eV, the lowest energy that is looked at, so no onset is given.", "The absorption of a small sphere of it in water has no strong, clear peak between 0.5 and 5 eV, but rises to 81 μm² per μm³ by 5 eV. The sphere's plasmon needs ε₁ near −3.5 and a small ε₂."]}, "run_times": {"this_property": ["r²SCAN single point with independent-particle optics (4 atoms, 1,024 k-points, 66 bands, k·p interpolation between the k-points): 27 s on 4 vCPUs (AMD EPYC)."]}}